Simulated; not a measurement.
{"title": "A matched pair for the selective deposition of HfO₂: Hf(NMe₂)₄, with no inhibitor, on W(110) and on nitrided HfO₂", "precursor": "Hf(NMe₂)₄ [tetrakis(dimethylamido)hafnium]", "series": ["Selective deposition: Hf(NMe₂)₄ [tetrakis(dimethylamido)hafnium], with no inhibitor, on two surfaces. The first is bare W(110), and the second is each member in turn"], "method": "Plane-wave PAW DFT, on periodic slabs. Learned potentials quenched any glass and proposed the poses and paths, and r²SCAN+rVV10 refined the lowest, so it gives the structures, bond lengths and charges. The other functionals' energies are single points on those structures, with hybrids only where the slab has a gap. A lower pose or path may exist, and only a few sorts of first reaction were searched.", "known_errors": "Such calculations failed our test of whether they predict a measured selectivity. A kinetic rule, which we fixed beforehand, turned their energies into a call of growth on one surface, on the other, or with no selectivity. It was right for 22 of 50 published cases (44%), where always saying “no selectivity” is right for 25. Of the 25 selective cases it got 6 and had 3 backwards, and it called 9 of the other 25 selective. Where all the functionals agreed it was right for 19 of 38. On 24 further cases it got 11, as does that same guess. This tests the slabs, the energies and that rule together, and says nothing of any one energy's accuracy. The simpler comparisons of rates that are given here weren't tested themselves, and neither they nor the methods' agreement should be read as a forecast of whether or where a film grows. Each surface is one small, ideal patch, which is taken to stay as it is. A rate is that of the most reactive site that was found, however scarce, so a face with few such sites can seem as reactive as one with many. Steps, grain boundaries, dirt, later reactions, the precursor's decomposition in the gas and the growth of nuclei are left out, so a ratio of first steps' rates isn't a film's selectivity. This method's transition states missed our check against measurements: r²SCAN+rVV10 put 18 of 19, mostly of small molecules on silicon and metals, lower against the gas than experiments do, and was off by 0.38 eV on average (76% of their mean size, or 3.7 decades in a rate at 250 °C), and rev-vdW-DF2 by 0.30 eV (59%). A second check judged r²SCAN+rVV10's mean errors by pass marks that we fixed beforehand. Its measurements are mostly of small molecules, and its desorptions mostly of weakly bound ones, near 200 K. The 55 free-energy barriers to desorption from metals were 22% off, mostly too high, which passes, but is no better than guessing one value for all (rev-vdW-DF2 was 30% off, mostly too low, and misses). Without Au and Ag r²SCAN+rVV10's error is 32%, which would miss. The 31 on bare oxides and graphite were 18% off, which passes (rev-vdW-DF2 was 29% off, and misses). The 20 prefactors of desorption were 1.5 decades off, mostly too high, which only just passes, but is no better than guessing one value for all. The 16 free-energy barriers to a first reaction on metals were 26% off, mostly too low, which misses (rev-vdW-DF2 was 26% off, mostly too low, and misses). The 14 free-energy barriers to a layer's decomposition on metals were 51% off, mostly too high, which misses, and is no better than guessing one value for all (rev-vdW-DF2 was 50% off, and misses). The worst was four times too high, in a perfect layer that left its fragments no free site, and 3 more layers gave no value. The 10 chances that a precursor reacts at a collision were 4.2 decades off, too high in 8, which misses, and is no better than guessing one value for all (rev-vdW-DF2 was 4.0 decades off, too high in 8, and misses). About half of those references are our estimates from the dose that saturates a face, whereas the calculation is for its best site. The 12 chances that H₂ or CH₄ reacts at a collision with a metal were 1.6 decades off, too high in 12, which passes (rev-vdW-DF2 was 1.0 decades off, too high in 10, and passes). The 43 full layers' densities were 27% off, which misses. On metals the outcome was right for 42 of 43 molecules that react on heating, and 18 of 27 that leave whole, which misses. Another 5 of its slowest cases hadn't ended. No rate was checked for a precursor of Mo, Ru or Hf, on a native oxide, or for any precursor on a layer. The nitrided HfO₂ slab isn't in its lowest form. The values here count from the slab as it was prepared, unless they say otherwise. We didn't test whether a state has taken a lower form.", "definitions": "Energies are electronic ones, in eV, with no zero-point term. A binding energy, a top and a reaction energy count from the surface and the molecule apart, and are negative where they lie lower. A reaction's top is its highest saddle, or what stands in for one, and its products may lie higher still. Its barrier is that top above the whole molecule's bound state, as it's given. No barrier was searched between that state and the gas or a path's start, so the desorption barrier is taken as the binding's size. A reaction's values are those of the site where its path was followed, and its product may lie lower at another. A table of the fastest reaction's rates takes each method's own fastest at each temperature. A star marks what is bound to the surface, and ·H a molecule or ligand that has taken up a hydrogen.", "rates": {"about": "Rates are by transition-state theory, from each named method's energies on r²SCAN+rVV10's structures, with a value for each temperature. The spread is the range of the methods' logarithms. rev-vdW-DF2 and optB88-vdW are close kin, so their agreement shows little. Gases are ideal, with their translation, rigid rotation, symmetry number and spin. Calculated vibrations are r²SCAN+rVV10's harmonic ones, of the whole molecule and of the surface's light atoms that it engages. A small imaginary one counts as real, and any under 50 cm⁻¹ is raised to that. Estimated vibrations come from a rule of ours, which turns a gas's rigid motions into soft vibrations and is fitted to calculated ones, so their prefactors are only typical ones. On 919 calculated states, most of them outside that fit, it misses the free energy's thermal part by 12% on average (about 13-fold in a rate at 280 °C), and by far more with bulky ligands, so it's shifted to match a like calculated state where there is one. Every site is taken to cover 0.2 nm², to match the calculated one, to ignore its neighbours and to trap each molecule that strikes it while it's empty. Desorption follows from that by detailed balance. “At once” marks a constant over kT/h, about 10¹³ s⁻¹, where this theory fails and no spread is given. A reaction's rate is how fast an unreacted site is converted for good, if that were its only reaction. A product can fall back until its by-product leaves, or until a further step uses it up, which is assumed to take a second. Only the time that a site spends unreacted is counted, so a rate can exceed that step's. An H atom that splits off an arriving molecule on a metal is assumed not to return. The rate includes the wait for a molecule, so it can't exceed the collisions, and methods that all reach that limit may still differ on the barrier. Tunnelling, other conformers and a weakly bound molecule's free gliding are left out, so the spread isn't the whole error. These are single steps on an ideal face, and not rates of growth.", "celsius": [150, 250, 350], "pressures_Pa": {"precursor": 10}}, "surfaces": {"W(110)": {"is": "bare W(110)", "work_function_eV": {"r²SCAN+rVV10": 4.99}}, "nitrided HfO₂": {"is": "aminated monoclinic HfO₂(001), with 3.8 bridging NH₂ and 3.8 bridging OH per nm²", "slab's_band_edges_from_the_vacuum_eV": {"r²SCAN+rVV10": {"highest_filled": -6.02, "lowest_empty": -1.75}, "HSE06-D3(BJ)": {"highest_filled": -6.7, "lowest_empty": -1.33}}}}, "precursor_on_the_clean_surfaces": {"W(110)": {"cell": "1.13 nm², 64 atoms before the gas, 3×3 k-points and 510 eV", "whole_molecule": {"held_by": "3 bonds between its Hf and the face's W and 3 bonds between its N and the face's W", "shortest_distances_Å": {"its Hf to the face's W": 2.97, "its N to the face's W": 2.3}, "its_most_stretched_bond": "Hf–N, by 7%", "bader_charge_of_the_bound_molecule_e": -0.37, "binding_energy_eV": {"r²SCAN+rVV10": -4.02, "rev-vdW-DF2": -3.41, "optB88-vdW": -3.36, "spread": "0.66 eV (16%)"}, "vibrations": "calculated", "desorption": {"log10_prefactor_per_second_at_250_C": 23.8, "log10_rate_constant_per_second": {"r²SCAN+rVV10": [-23.7, -14.6, -8.5], "rev-vdW-DF2": [-16.6, -8.8, -3.6], "optB88-vdW": [-15.9, -8.3, -3.2], "spread": [7.8, 6.3, 5.3]}}}, "fastest_reaction_by_r²SCAN+rVV10_at_250_C": {"equation": "Hf(NMe₂)₄ → C₈H₂₃HfN₄* + H*, by C–H scission", "sort": "scission of one of its C–H bonds", "lengths_at_its_top_Å": {"C–H, parting": 1.48}, "bader_charge_of_the_gas's_atoms_at_its_end_e": -1.24, "barrier_eV": {"r²SCAN+rVV10": 0.4, "rev-vdW-DF2": 0.37, "optB88-vdW": 0.44, "spread": "0.07 eV (18%)"}, "top_eV": {"r²SCAN+rVV10": -3.62, "rev-vdW-DF2": -3.04, "optB88-vdW": -2.92, "spread": "0.70 eV (19%)"}, "reaction_energy_eV": {"r²SCAN+rVV10": -4.89, "rev-vdW-DF2": -4.13, "optB88-vdW": -3.96, "spread": "0.93 eV (19%)"}, "vibrations": "calculated", "log10_prefactor_per_second_at_250_C": 13.2}, "log10_rate_of_the_fastest_reaction_per_site_per_second": {"r²SCAN+rVV10": [4.1, 4.1, 4.0], "rev-vdW-DF2": [4.1, 4.1, 4.0], "optB88-vdW": [4.1, 4.1, 4.0], "spread": [0.0, 0.0, 0.0]}, "other_reactions": [{"equation": "Hf(NMe₂)₄ → Hf(NMe₂)₃* + NMe₂*", "doubts": ["Some of these results are doubtful; see the notes after them."], "r²SCAN+rVV10": {"top_eV": -3.58, "reaction_energy_eV": -4.24}, "notes_on_the_results": {"doubts": ["At 250 °C its product mostly falls back.", "One of its bonds parts where no saddle was located, so its saddle is that of another stage."]}}]}, "nitrided HfO₂": {"cell": "1.06 nm², 128 atoms before the gas, 1×1 k-points and 540 eV", "doubts": ["Some of these results are doubtful; see the notes after them."], "whole_molecule": {"held_by": "1 bond between its Hf and the face's O, 1 bond between its N and the face's Hf and 1 bond between its Hf and the face's N", "shortest_distances_Å": {"its Hf to the face's O": 2.12, "its N to the face's Hf": 2.39, "its Hf to the face's N": 2.75}, "its_most_stretched_bond": "Hf–N, by 18%", "bader_charge_of_the_bound_molecule_e": 0.0, "binding_energy_eV": {"r²SCAN+rVV10": -1.55, "rev-vdW-DF2": -0.96, "optB88-vdW": -1.37, "HSE06-D3(BJ)": -1.67, "ωB97M-V": -1.86, "spread": "0.90 eV (58%)"}, "vibrations": "calculated", "desorption": {"log10_prefactor_per_second_at_250_C": 23.9, "log10_rate_constant_per_second": {"r²SCAN+rVV10": [7.2, 10.4, 12.5], "rev-vdW-DF2": ["at once", "at once", "at once"], "optB88-vdW": [9.2, 12.1, "at once"], "HSE06-D3(BJ)": [5.6, 9.1, 11.5], "ωB97M-V": [3.4, 7.3, 10.0]}}}, "fastest_reaction_by_r²SCAN+rVV10_at_250_C": {"equation": "O–H* + Hf(NMe₂)₄ → O–Hf(NMe₂)₃* + HNMe₂", "doubts": ["Some of these results are doubtful; see the notes after them."], "sort": "exchange of its NMe₂ with the face's O–H", "lengths_at_its_top_Å": {"O–H, parting": 1.17, "H–N, forming": 1.36, "Hf–O, forming": 2.13}, "barrier_eV": {"r²SCAN+rVV10": 0.26, "rev-vdW-DF2": 0.2, "optB88-vdW": 0.22, "HSE06-D3(BJ)": 0.33, "ωB97M-V": 0.42, "spread": "0.22 eV (85%)"}, "top_eV": {"r²SCAN+rVV10": -1.28, "rev-vdW-DF2": -0.77, "optB88-vdW": -1.15, "HSE06-D3(BJ)": -1.34, "ωB97M-V": -1.44, "spread": "0.67 eV (52%)"}, "reaction_energy_with_the_by_product_in_the_gas_eV": {"r²SCAN+rVV10": -1.2, "rev-vdW-DF2": -0.94, "optB88-vdW": -1.25, "HSE06-D3(BJ)": -1.39, "ωB97M-V": -1.39, "spread": "0.45 eV (37%)"}, "the_same_with_the_product_settled_to_a_lower_form_which_the_rates_do_not_use_eV": {"r²SCAN+rVV10": -2.01, "rev-vdW-DF2": -1.53, "optB88-vdW": -1.86, "HSE06-D3(BJ)": -2.19, "ωB97M-V": -2.36, "spread": "0.83 eV (41%)"}, "desorption_barrier_of_the_by_product_eV": {"r²SCAN+rVV10": 0.82, "rev-vdW-DF2": 0.62, "optB88-vdW": 0.77, "HSE06-D3(BJ)": 0.71, "ωB97M-V": 0.95, "spread": "0.33 eV (40%)"}, "vibrations": "calculated", "log10_prefactor_per_second_at_250_C": 14.0, "notes_on_the_results": {"doubts": ["Another proposed path, which might be lower, came to nothing in DFT.", "On its path the molecule comes near its periodic image, so the values include that contact."]}}, "log10_rate_of_the_fastest_reaction_per_site_per_second": {"r²SCAN+rVV10": [4.1, 4.1, 3.7], "rev-vdW-DF2": [2.6, 1.0, -0.1], "optB88-vdW": [4.1, 4.0, 2.9], "HSE06-D3(BJ)": [4.1, 4.1, 3.9], "ωB97M-V": [4.1, 4.1, 4.0], "spread": [1.5, 3.1, 4.1]}, "other_reactions": [{"equation": "Hf(NMe₂)₄ → HfC₈H₂₄N₄(H)*, with what it took from the face in brackets", "doubts": ["Some of these results are doubtful; see the notes after them."], "r²SCAN+rVV10": {"top_eV": -1.27, "reaction_energy_eV": -2.02}, "notes_on_the_results": {"doubts": ["At 250 °C its product mostly falls back.", "On its path the molecule comes near its periodic image, so the values include that contact.", "Its reaction energy is that of a lower form of the product, to which no way was calculated."]}}, {"equation": "N–H* + Hf(NMe₂)₄ → N–Hf(NMe₂)₃* + HNMe₂", "r²SCAN+rVV10": {"top_eV": -0.94, "reaction_energy_with_the_by_product_in_the_gas_eV": -1.12, "the_same_with_the_product_settled_to_a_lower_form_which_the_rates_do_not_use_eV": -1.32}}], "notes_on_the_results": {"doubts": ["The bound molecule comes within 2.5 Å of its periodic image, so its energy includes that contact."]}}}, "comparison": {"about": "These are calculated steps on ideal slabs, and no forecast of whether or where a film grows, even where the methods agree. A rule that we built on such steps called 22 of 50 published cases of selective deposition rightly (44%), where always saying “no selectivity” gets 25. What follows comes from the same states as the rates above. The precursor's uptake is how often an empty site gains it for at least a second. Where the bound molecule stays that long, every collision is assumed to count, less any that a calculated saddle before that state turns back. Otherwise it's the collisions times the chance of its likeliest reaction that leaves its central atom there. It has a range where a product can fall back or carry that atom off, or where the whole molecule, if it ignored its neighbours, would fill most sites but leaves within a second, as the further step that uses that state up takes a second or no time. Where r²SCAN+rVV10 has a by-product leave within that second, its calculated exit is the further step, and gives no range.", "log10_of_the_precursor's_uptake_on_W(110)_over_that_on_nitrided HfO₂": {"r²SCAN+rVV10": [0.0, 0.0, 0.3], "rev-vdW-DF2": [1.5, 3.1, 4.2], "optB88-vdW": [0.0, 0.1, 1.2], "spread": [1.5, 3.1, 3.9]}, "at_250_C": "By r²SCAN+rVV10, on W(110) the precursor binds by 4.0 eV and stays, and is assumed to be taken up at every collision, which is an upper limit, as any barrier on its way in is left out. On nitrided HfO₂ the precursor is taken up by reacting (O–H* + Hf(NMe₂)₄ → O–Hf(NMe₂)₃* + HNMe₂), at about 10^4 s⁻¹. Its calculated uptake is within tenfold on the two by r²SCAN+rVV10 and optB88-vdW, but at least tenfold faster on W(110) by rev-vdW-DF2. It's over 1 s⁻¹ on both by all 3 methods."}}